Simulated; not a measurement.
{"formula": "Co2Ni4Zn", "space_group": "C2/m", "property": "band gap", "method": {"name": "HSE06, without phonons or spin–orbit coupling", "program": "dft", "known_error": "In our tests HSE06 closed several narrow gaps, of up to 0.3 eV, and an optical one of 0.75 eV. A zero can also be false where the real crystal has a lower symmetry."}, "notes": ["The remaining notes are on the crystal's structure and ground state.", "r²SCAN puts the magnetic metals Cr, Fe and Co too low in energy beside many of their compounds, so one that has been made can seem unstable, most of all where that element is among its competing phases.", "r²SCAN can give a metal moments that are too large, or that the real one lacks, and can choose the wrong order."], "structure": {"cell": {"a": 7.769, "b": 3.526, "c": 5.633, "beta": 99.34}, "sites": [["Co", "4i", 0.1478, 0, 0.4379], ["Ni", "4i", 0.2864, 0, 0.8532], ["Ni", "4i", 0.427, 0, 0.2905], ["Zn", "2a", 0, 0, 0]], "relaxed_in": "r²SCAN", "starting_structure": "a calculated one from the Alexandria database"}, "values": {"band_gap_eV": 0.0}, "ground_state": {"method": "r²SCAN", "program": "dft", "energy_above_hull_meV_per_atom": 55, "band_gap_eV": 0.0, "magnetic_order": "ferromagnetic"}, "notes_on_the_results": {"notes": ["Neither spin has a gap at the Fermi level in HSE06."]}, "run_times": {"this_property": ["HSE06 single point with band energies (7 atoms, 240 k-points, bands at 13 k-points, spin-polarised): 78 s on 16 vCPUs (AMD EPYC).", "HSE06 single point (7 atoms, 240 k-points, spin-polarised): 71 s on 16 vCPUs (AMD EPYC).", "Together these used 40 vCPU-minutes."]}}